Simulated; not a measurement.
{"material": "amorphous Sn₇₀In₂₄Ga₆ oxide", "family": "amorphous oxide semiconductors", "design": {"base": "Sn", "second": "In", "second_percent": 24, "third": "Ga", "third_percent": 6, "fourth": null, "fourth_percent": 0}, "nominal_atomic_percent": {"Ga": 2.11, "In": 8.42, "O": 64.91, "Sn": 24.56}, "method": "One cell of this glass, which learned potentials quenched from the melt and DFT then relaxed. One cell's values scatter about the glass's. Springs kept the hot anions from pairing. So fast a quench leaves more disorder than a real glass has, and the composition may really crystallise or unmix. VASP then calculated the cells in r²SCAN+rVV10 at one k-point, without spin. A cell counts as relaxed if no force is over 0.15 eV/Å. A learned potential proposes how the ions follow a strain or a field, and directions in which it slides are pinned. That can leave one cell's modulus a fifth too high. The moduli are Voigt's averages, an upper bound. Neighbours are counted within 1.32 times the cation's usual distance to its three nearest anions, and their means are over the cations. The mean bond length averages each kind of bond's median. The formation energy is from the elements' crystals and molecules, whose runs had their own cutoff and k-meshes, with no correction. The electrons' responses are plain r²SCAN's. ε∞ is from our DFT code, by perturbation theory on a 3×3×3 mesh, with the cells as VASP had relaxed them. The ions' part of κ is VASP's, with Born charges from a finite field at one k-point. The spectrum is VASP's, of independent electrons on a 3×3×3 mesh, with the empty bands raised by HSE06's shift. Tauc's line is fitted where α is 30,000 to 200,000 per cm, and no gap is given where it ends well below the cells' lowest transitions. The index is at 633 nm, from our DFT code's ε∞, with that spectrum's dispersion.", "check_against_measurements": {"summary": "Against measurements on dense films and bulk glasses of oxides and oxynitrides, this method's mean error, and its root-mean-square error in a change, were: density 1% low and 5% (45 cases); Young's modulus 18% low and 21% (29 cases); index 1% high and 3% (34 cases); dielectric constant κ 3% low and 37% (76 cases); Tauc gap 13% low and 23% (31 cases, and 1 with no value). Over amorphous materials of all sorts, they were 1% high and 2% for 50 bond lengths, and 1% high and 13% for 53 coordination numbers. No formation energy or thermal conductivity was compared. Those cases had ε∞ from VASP's finite field at one k-point, so the index and κ with our DFT code's ε∞ haven't been compared with measurements.", "properties": {"density": {"bar": "met", "least_change_taken_as_resolved": "12%"}, "Young's modulus": {"bar": "missed, with an error in a change of 21% (23% among films), against a bar of 11% and 64% for predicting no change", "least_change_taken_as_resolved": "26%"}, "refractive index": {"bar": "missed, with an error in a change of 4.1% among films, against a bar of 3.5% and 19% for predicting no change", "least_change_taken_as_resolved": "7%"}, "dielectric constant κ": {"bar": "missed, with an error in a change of 37% (45% among films), against a bar of 15% and 90% for predicting no change", "least_change_taken_as_resolved": "57%"}, "mean bond length": {"bar": "missed, with an error in a change of 2.7% among films, against a bar of 2% and 22% for predicting no change", "least_change_taken_as_resolved": "4%"}, "mean coordination number": {"bar": "missed, with an error in a change of 13% (15% among films), against a bar of 10% and 69% for predicting no change", "least_change_taken_as_resolved": "17%"}}}, "atoms_in_the_cell": {"Ga": 2, "In": 8, "O": 63, "Sn": 24}, "density_g_per_cm3": 6.655, "youngs_modulus_gpa": 122.203, "mean_coordination": 5.706, "mean_bond_length_angstrom": 2.073, "formation_energy_ev_per_atom": -1.781, "static_dielectric_constant": 16.141, "refractive_index": 2.152, "bulk_modulus_gpa": 107.421, "shear_modulus_gpa": 46.628, "electronic_dielectric_constant": 4.376, "hse06_gap_between_levels_at_gamma_ev": 2.082, "failures": [], "structure_from_the_learned_potential": {"cubic_cell_side_angstrom": 10.719, "positions_angstrom": {"Ga": [[10.023, 2.361, 10.298], [10.588, 5.675, 5.772]], "In": [[4.962, 4.804, 1.574], [0.29, 2.857, 2.473], [6.588, 10.116, 4.595], [3.283, 0.874, 6.024], [5.115, 3.636, 7.18], [6.133, 5.816, 4.576], [8.562, 2.841, 4.718], [8.123, 4.724, 1.431]], "O": [[0.923, 2.001, 9.28], [0.067, 7.292, 9.434], [5.147, 3.004, 9.233], [7.916, 6.529, 9.129], [0.336, 8.385, 2.622], [0.412, 3.728, 0.467], [1.249, 1.458, 6.6], [5.14, 1.894, 6.029], [8.955, 0.931, 6.105], [9.97, 1.397, 1.167], [8.892, 1.453, 8.991], [9.678, 6.163, 0.79], [2.209, 5.064, 9.079], [1.639, 9.863, 0.296], [1.511, 0.892, 2.414], [3.169, 2.671, 4.571], [3.921, 5.182, 6.297], [2.989, 2.932, 7.859], [4.344, 9.771, 0.323], [6.907, 6.387, 6.405], [10.555, 2.154, 4.384], [10.222, 6.48, 4.144], [10.293, 4.409, 8.554], [3.099, 9.044, 2.419], [6.793, 5.985, 2.594], [1.232, 4.471, 6.005], [3.596, 0.022, 8.12], [5.902, 8.696, 8.973], [9.15, 3.826, 2.928], [7.061, 9.438, 6.486], [6.319, 3.168, 2.212], [9.261, 4.342, 6.034], [6.424, 0.968, 10.699], [4.0, 7.966, 6.465], [0.637, 10.034, 8.057], [6.499, 0.779, 8.211], [6.335, 9.948, 2.437], [4.508, 4.714, 3.616], [7.158, 3.771, 7.854], [1.764, 6.566, 0.884], [5.043, 6.261, 8.364], [10.14, 9.187, 5.863], [7.042, 1.35, 3.91], [9.547, 6.763, 6.847], [6.383, 5.0, 0.096], [9.329, 9.462, 0.706], [4.728, 7.062, 0.94], [3.276, 3.946, 0.897], [3.197, 1.267, 10.484], [1.381, 7.027, 6.799], [2.434, 6.783, 4.131], [2.917, 7.959, 9.234], [9.809, 10.398, 3.562], [8.425, 3.332, 10.616], [1.402, 4.575, 3.14], [7.699, 8.291, 3.905], [1.956, 10.091, 5.096], [4.593, 1.322, 2.554], [7.212, 7.889, 0.514], [5.169, 7.68, 3.971], [6.602, 3.835, 5.059], [8.936, 8.996, 8.55], [4.534, 10.211, 4.892]], "Sn": [[5.887, 7.934, 7.115], [0.975, 6.481, 2.715], [6.536, 1.16, 1.921], [7.114, 2.469, 9.405], [9.63, 8.433, 4.087], [0.113, 0.393, 5.28], [3.357, 8.618, 4.499], [3.207, 0.263, 1.632], [6.045, 6.778, 10.01], [3.065, 6.558, 7.774], [8.384, 5.297, 7.587], [6.335, 7.957, 2.311], [3.233, 3.23, 9.84], [10.704, 8.24, 7.615], [0.514, 5.461, 10.215], [1.897, 0.182, 9.212], [3.005, 8.141, 0.473], [9.059, 7.866, 10.364], [8.307, 10.686, 7.71], [5.196, 2.666, 4.109], [0.985, 3.205, 7.558], [5.16, 10.565, 9.396], [0.026, 10.334, 1.713], [2.756, 4.651, 4.668]]}}, "structure_relaxed_by_dft": {"cubic_cell_side_angstrom": 10.704, "positions_angstrom": {"Ga": [[10.004, 2.353, 10.288], [10.599, 5.684, 5.776]], "In": [[4.951, 4.796, 1.562], [0.293, 2.841, 2.473], [6.577, 10.116, 4.591], [3.285, 0.876, 6.002], [5.104, 3.642, 7.159], [6.12, 5.81, 4.573], [8.561, 2.842, 4.726], [8.11, 4.719, 1.446]], "O": [[0.906, 1.98, 9.256], [0.067, 7.273, 9.426], [5.123, 3.011, 9.217], [7.927, 6.5, 9.143], [0.332, 8.384, 2.62], [0.43, 3.71, 0.464], [1.249, 1.435, 6.586], [5.14, 1.888, 6.019], [8.948, 0.931, 6.107], [9.928, 1.39, 1.179], [8.872, 1.46, 8.975], [9.716, 6.165, 0.859], [2.252, 5.089, 9.102], [1.624, 9.838, 0.286], [1.513, 0.896, 2.398], [3.17, 2.67, 4.559], [3.915, 5.185, 6.273], [2.958, 2.937, 7.843], [4.351, 9.756, 0.321], [6.901, 6.375, 6.404], [10.556, 2.149, 4.387], [10.18, 6.47, 4.144], [10.305, 4.412, 8.546], [3.098, 9.044, 2.413], [6.788, 5.979, 2.594], [1.251, 4.462, 5.995], [3.586, 0.023, 8.1], [5.9, 8.686, 8.961], [9.137, 3.805, 2.93], [7.048, 9.433, 6.48], [6.324, 3.17, 2.204], [9.289, 4.309, 6.057], [6.406, 0.982, 10.686], [3.987, 7.954, 6.452], [0.626, 10.017, 8.041], [6.483, 0.789, 8.196], [6.351, 9.939, 2.42], [4.501, 4.711, 3.6], [7.145, 3.772, 7.845], [1.78, 6.554, 0.884], [5.037, 6.243, 8.354], [10.132, 9.166, 5.85], [7.055, 1.353, 3.912], [9.518, 6.765, 6.834], [6.371, 4.985, 0.085], [9.315, 9.462, 0.694], [4.719, 7.055, 0.937], [3.271, 3.905, 0.915], [3.193, 1.264, 10.467], [1.367, 7.006, 6.791], [2.391, 6.773, 4.095], [2.915, 7.968, 9.213], [9.769, 10.387, 3.554], [8.413, 3.344, 10.6], [1.379, 4.564, 3.128], [7.671, 8.268, 3.906], [1.945, 10.072, 5.061], [4.618, 1.316, 2.545], [7.212, 7.865, 0.526], [5.137, 7.656, 3.955], [6.599, 3.836, 5.058], [8.915, 8.982, 8.552], [4.528, 10.187, 4.886]], "Sn": [[5.876, 7.927, 7.098], [0.908, 6.455, 2.678], [6.573, 1.166, 1.92], [7.091, 2.485, 9.397], [9.6, 8.423, 4.081], [0.107, 0.382, 5.268], [3.329, 8.6, 4.483], [3.219, 0.272, 1.628], [6.044, 6.767, 9.993], [3.063, 6.552, 7.764], [8.385, 5.285, 7.584], [6.308, 7.947, 2.308], [3.21, 3.227, 9.825], [10.678, 8.225, 7.61], [0.539, 5.451, 10.206], [1.89, 0.171, 9.197], [3.0, 8.133, 0.473], [9.054, 7.852, 10.362], [8.291, 10.672, 7.708], [5.199, 2.666, 4.097], [0.954, 3.178, 7.52], [5.151, 10.554, 9.376], [0.027, 10.319, 1.715], [2.748, 4.655, 4.636]]}}, "run_times": ["r²SCAN response to a field in our DFT code, 4 runs (97 atoms): 27 to 36 s each on one H100."]}